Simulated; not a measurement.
{"formula": "SrMg10Zn2", "space_group": "Fmmm", "property": "electric field gradients and quadrupole couplings", "method": {"name": "r²SCAN", "program": "dft", "known_error": "In our tests on 74 crystals, 83 quadrupole couplings of various elements lay typically 10% from the measured ones, and within 25% four times in five, though small ones can be far off."}, "caution": "Some of these results are doubtful; see the notes after them.", "structure": {"cell": {"a": 5.752, "b": 14.322, "c": 14.405}, "sites": [["Sr", "4a", 0, 0, 0], ["Mg", "8e", 0.25, 0.25, 0], ["Mg", "16m", 0, 0.1046, 0.3853], ["Mg", "16m", 0, 0.1697, 0.1813], ["Zn", "8d", 0.25, 0, 0.25]], "relaxed_in": "r²SCAN", "starting_structure": "a calculated one from the Alexandria database"}, "values": {"sites": null}, "ground_state": {"method": "r²SCAN", "program": "dft", "energy_above_hull_meV_per_atom": 20, "magnetic_order": "none"}, "notes_on_the_results": {"notes": ["The gradients are for atoms at rest. Vzz is the tensor's principal value of largest size, in 10²¹ V/m², and η its asymmetry. C_Q is the size of eQVzz/h, for ⁶⁷Zn, which has spin 5/2 and Q = +122 mb (Stone, IAEA, INDC(NDS)-0833, 2021). A site's number counts its element's sites in the structure's order. None is given as a value, since a gradient at Zn didn't settle.", "The gradient at Zn didn't settle, since its Vzz of about +1.15 changes by 0.68 on a coarser mesh of k-points.", "Vzz at other sites: Sr +1.15, Mg1 +0.34, Mg2 +0.62, Mg3 +0.21.", "At another element's site that isn't called unsure, a coarser mesh of k-points may change the gradient by up to a quarter, or by 0.04 × 10²¹ V/m² where it is small."]}, "run_times": {"this_property": ["r²SCAN single point with electric field gradients, 2 runs (13 atoms): 12 s (320 k-points) and 15 s (768 k-points) on 16 vCPUs (AMD EPYC)."]}}